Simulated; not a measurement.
{"formula": "PbTcO4Cl", "space_group": "Pmn2_1", "property": "spin–orbit splittings at the band edges", "method": {"name": "r²SCAN with spin–orbit coupling", "program": "dft", "known_error": "In our tests on 11 semiconductors with no atom heavier than tellurium, r²SCAN's split-off energies were typically 5% under the measured ones (in Carrier and Wei, arXiv:cond-mat/0403409), while its gaps are usually too narrow, and its spin splittings have had only one test against measurement (Sakano et al., arXiv:1205.3005)."}, "notes": ["The bands, and so the gap, were made self-consistent with spin–orbit coupling, with no atom moved.", "Coordinates of k are in the reciprocal axes of the conventional cell.", "The remaining notes are on the crystal's structure and ground state.", "The gap in r²SCAN is typically 20 to 30% too narrow, by our tests."], "structure": {"cell": {"a": 5.666, "b": 9.381, "c": 4.554}, "sites": [["Pb", "2a", 0, 0.1781, 0], ["Tc", "2a", 0, 0.6291, 0.0085], ["O", "2a", 0, 0.4558, 0.8907], ["O", "2a", 0, 0.628, 0.3803], ["O", "4b", 0.2489, 0.2816, 0.3973], ["Cl", "2a", 0, 0.9639, 0.4367]], "relaxed_in": "r²SCAN", "starting_structure": "a guess, made by putting other elements into another crystal's structure, and relaxing or resizing it with learned potentials"}, "values": {"r²SCAN_gap_without_the_coupling_eV": 2.99, "r²SCAN_gap_with_the_coupling_eV": 2.89, "valence_top_at": "Γ", "conduction_bottom_at": "near k = (0.37, 0, 0.5)", "valence_spin_splitting_meV": 0, "valence_spin_splitting_coefficient_α_eV_Å": "under 0.05", "conduction_spin_splitting_meV": 0}, "ground_state": {"method": "r²SCAN", "program": "dft", "energy_above_hull_meV_per_atom": 0, "magnetic_order": "none"}, "notes_on_the_results": {"notes": ["Without the coupling, neither edge is a threefold level that lies clear of the other bands, so no split-off energy is given.", "Spins at the valence edge: the band's two branches lie within 1 meV of each other. Near Γ they have no splitting that is linear in k, or one with a coefficient under 0.05 eV Å. The fit gives about 0.031, which is too small to be resolved here.", "Spins at the conduction edge: the band's two branches lie within 1 meV of each other. The edge lies 0.139 Å⁻¹ from the zone-boundary point k = (0.5, 0, 0.5), where time reversal makes them meet, and 12 meV lower than the band there. That is more than the splitting, so the edge has been moved by something else, and no linear coefficient describes it."]}, "run_times": {"this_property": ["r²SCAN+SOC single point with band energies (14 atoms, 48 k-points, with a search for the band edges over many further k-points): 81 s on 16 vCPUs (Intel Xeon)."]}}